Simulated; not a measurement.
{"formula": "ZrSi", "space_group": "Pnma", "property": "relaxed structure and ground state", "method": {"name": "r²SCAN0", "program": "dft", "in_general": "The crystal is relaxed with density functional theory in a plane-wave PAW code, using r²SCAN0, a hybrid of r²SCAN with a quarter of exact exchange, with spin. DFT starts from a learned potential's guess (PET-MAD or PET-OMat) where that lies near the starting structure, and from the starting structure too where the guess goes far. A few collinear magnetic orders are tried wherever a moment survives, and the relaxation keeps the starting symmetry unless such an order lowers it. All this is at 0 K, for perfectly ordered crystals, without zero-point energy, spin–orbit coupling, a Hubbard U or long-range dispersion forces. Here r²SCAN relaxes each crystal first and searches its magnetic orders. r²SCAN0 then relaxes it again on a coarser k-mesh, and its energy is corrected to the usual mesh by the change that r²SCAN shows between the two. In HSE06, where we tested it, that leaves an error of about 2 meV per atom in an insulator, and up to 20 in a metal. Where both functionals give a crystal no moments and a gap of over 0.15 eV, and r²SCAN shows that the coarser mesh displaces its structure, that is corrected in the same way."}, "notes": ["r²SCAN0 began from r²SCAN's result, and ran on a coarser k-mesh. Its energy is corrected to the usual mesh by the change that r²SCAN shows between the two, which in a metal leaves it uncertain by 5 to 20 meV per atom."], "structure": {"cell": {"a": 6.972, "b": 3.784, "c": 5.29}, "sites": [["Zr", "4c", 0.1765, 0.25, 0.1256], ["Si", "4c", 0.0422, 0.25, 0.638]], "relaxed_in": "r²SCAN0", "starting_structure": "a calculated one from the Materials Project", "before_relaxation": {"space_group": "Pnma", "cell": {"a": 7.007, "b": 3.793, "c": 5.317}, "sites": [["Zr", "4c", 0.1752, 0.25, 0.1246], ["Si", "4c", 0.0427, 0.25, 0.6369]]}}, "values": {"volume_Å3_per_atom": 17.45, "density_g_per_cm3": 5.68, "formation_energy_eV_per_atom": -1.059, "band_gap_eV": 0.0, "magnetic_order": "none"}, "notes_on_the_results": {"notes": ["Relaxed ZrSi: space group Pnma, 8 atoms in the primitive cell, 17.45 Å³ per atom, 5.68 g/cm³", "Neighbours: Zr has 7 Si at 2.73 to 2.91 Å and 6 Zr (2 at 3.38 and 4 at 3.41 Å). Si has 2 Si at 2.46 Å (100° apart) and 7 Zr at 2.73 to 2.91 Å.", "Formation energy: −1.059 eV per atom, from ω-Zr (space group P6/mmm; r²SCAN0 puts this form 18 meV per atom lower than hcp Zr) and Si (space group Fd-3m).", "Magnetism: no moments. No lower state with moments came from a search in r²SCAN.", "r²SCAN had relaxed the crystal to 17.66 Å³ per atom.", "Band gap (r²SCAN0): none, so it is a metal."]}, "run_times": {"this_calculation": ["r²SCAN single point, 7 runs (8 atoms): from 4 s (224 k-points, light settings) to 9 s (630 k-points) on 4 vCPUs (AMD EPYC), summing to 43 s.", "r²SCAN relaxation (8 atoms, 280 k-points, 5 steps): 5 s on 16 vCPUs (AMD EPYC).", "r²SCAN0 relaxation (8 atoms, 108 k-points, 6 steps): 3.4 min on 16 vCPUs (AMD EPYC).", "Together these used 58 vCPU-minutes."]}}